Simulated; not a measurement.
{"formula": "Ca3Ga2N4", "space_group": "C2/c", "property": "doping limits", "method": {"name": "r²SCAN supercells of the charged native defects, at one k-point, corrected for their size, and set against HSE06's band edges", "program": "VASP 6.6.1, with our DFT code for the band edges and the permittivity, and pydefect 0.10.1 for the correction", "known_error": "Where two crystals' limits differed by 0.75 eV or more, the one with the lower value had reached the higher measured carrier density in 26 of 26 p-type pairs, mostly against three oxides, and 36 of 47 n-type ones, and in wide gaps the limits can be too hopeful by 0.7 eV or more."}, "notes": ["The limits are from vacancies of Ca, Ga and N; interstitial Ca, Ga and N; the antisites N on Ca, N on Ga, Ca on N, Ga on N, Ga on Ca and Ca on Ga. Net charges are in brackets, with any spin. With its electrons paired, each is taken at its usual charges, or, if it has none, at growing charges of both signs, up to one that is too great for it, and beyond 4 only as far as its ions' full charges lead. Unpaired electrons are tried where one of those states has a level for them. A listed state needn't be the defect's stable one anywhere in the gap, and at a high charge may include carriers that the host traps beside it. The supercell has 72 atoms, and its images lie 10.0 Å apart. There, at one mean-value k-point, away from Γ, VASP relaxed 157 defect structures with PBEsol, and then, with r²SCAN, each defect's best at each charge that it held. A relaxation stops, often at its first step in the second functional, once it is predicted to gain under 4 meV more in the first or 8 meV in the second, and that gain is counted. One that runs out of steps may have up to 50 meV left. The size correction (after Kumagai and Oba) uses a static permittivity of 16 to 23 by axis.", "A limit is the Fermi level at which the first of these native defects costs nothing, and says nothing of whether a dopant dissolves or is shallow.", "The remaining notes are on the crystal's structure and ground state.", "The gap in r²SCAN is typically 20 to 30% too narrow, by our tests."], "values": {"host_band_gap_eV": 3.18, "p_type_limit_above_valence_band_eV": 0.37, "n_type_limit_below_conduction_band_eV": 0.73, "growth_for_these_limits": "the best for each doping"}, "structure": {"cell": {"a": 10.628, "b": 8.321, "c": 5.553, "beta": 91.19}, "sites": [["Ca", "4e", 0, 0.1016, 0.25], ["Ca", "8f", 0.1163, 0.3647, 0.5449], ["Ga", "8f", 0.203, 0.1192, 0.9054], ["N", "8f", 0.1178, 0.325, 0.0185], ["N", "8f", 0.158, 0.0812, 0.568]], "relaxed_in": "r²SCAN", "starting_structure": "a measured one from the Crystallography Open Database"}, "ground_state": {"method": "r²SCAN", "program": "our DFT code", "energy_above_hull_meV_per_atom": 0, "magnetic_order": "none"}, "notes_on_the_results": {"notes": ["Aligned by the mean electrostatic potential, HSE06's valence-band top lies 0.49 eV below r²SCAN's, and its conduction-band bottom 0.14 eV above r²SCAN's, whose gap is 2.55 eV with the supercell's settings. The chemical potentials are bounded by the crystal's competing phases, calculated in our DFT code with r²SCAN at 0 K, and by N₂ at 1000 K and 1 bar, with free energies from CODATA and the NIST-JANAF tables. Any lower form of its own formula is ignored.", "p-type limit: 0.37 eV, counted from the valence-band top into the gap. With the Fermi level there, the N vacancy (2+, spin 1/2) costs nothing. This is in the growth that favours p-type doping most, with chemical potentials, counted from the elements at 0 K, of −1.02 eV for Ca, −0.60 eV for Ga and −1.03 eV for N, in equilibrium with N₂ gas at 1000 K and 1 bar and solid Ca₃GaN₃ from the Materials Project.", "In that growth, with the Fermi level at the valence-band top, the formation energies, in the order in which the donors would pin it, are −0.75 eV for the N vacancy (2+, spin 1/2), −0.93 eV for the N vacancy (3+), −0.24 eV for the N vacancy (+), −0.26 eV for interstitial Ga (3+), 0.06 eV for Ga on N (4+), 1.05 eV for Ca on N (5+), 1.02 eV for Ca on N (4+, spin 1/2), 1.25 eV for Ca on N (3+), 2.58 eV for Ga on N (6+), 1.33 eV for Ga on N (3+, spin 1/2), 1.03 eV for interstitial Ca (2+), 1.89 eV for interstitial N (3+), 0.89 eV for Ga on Ca (+), 1.80 eV for interstitial N (2+, spin 1/2), 2.01 eV for interstitial Ga (2+, spin 1/2), 2.57 eV for Ga on N (2+), 2.99 eV for Ca on N (2+, spin 1/2), 3.10 eV for N on Ga (2+), 1.83 eV for interstitial N (+, spin 1), 3.41 eV for Ga on N (+, spin 1/2), 3.54 eV for interstitial Ga (+), 3.57 eV for interstitial Ca (+, spin 1/2), 4.26 eV for N on Ga (+, spin 1/2), 4.93 eV for N on Ca (+) and 5.03 eV for Ca on N (+). Where a defect costs more at a greater charge, by these energies it never takes that charge with the Fermi level in the gap. Around the N vacancy (2+, spin 1/2), its 2 nearest Ga (at first 2.00 to 2.04 Å away) move about 0.15 Å outwards.", "n-type limit: 0.73 eV, counted from the conduction-band bottom into the gap. With the Fermi level there, the Ca vacancy (2−) and the Ga vacancy (3−) cost nothing. This is in the growth that favours n-type doping most, with chemical potentials, counted from the elements at 0 K, of −0.96 eV for Ca, −0.49 eV for Ga and −1.13 eV for N, in equilibrium with solid CaGaN from the Materials Project.", "In that growth, with the Fermi level at the conduction-band bottom, the formation energies, in the order in which the acceptors would pin it, are −1.46 eV for the Ca vacancy (2−), −2.18 eV for the Ga vacancy (3−), −0.60 eV for N on Ca (5−), −0.28 eV for N on Ca (3−), −0.24 eV for N on Ca (4−, spin 1/2), 0.14 eV for Ca on Ga (−), 0.43 eV for the Ga vacancy (2−, spin 1/2), 0.90 eV for N on Ga (4−), 1.18 eV for N on Ga (3−, spin 1/2), 1.51 eV for the N vacancy (3−), 1.40 eV for N on Ca (2−, spin 1/2), 2.15 eV for interstitial N (3−), 1.50 eV for the N vacancy (2−, spin 1/2), 1.91 eV for interstitial N (2−, spin 1/2), 2.10 eV for N on Ga (2−, spin 1), 2.48 eV for Ga on N (2−), 1.45 eV for the N vacancy (−), 1.80 eV for interstitial N (−), 7.27 eV for Ca on N (4−, spin 1/2), 1.85 eV for Ga on Ca (−), 6.88 eV for Ca on N (3−, spin 1), 3.04 eV for Ga on N (−, spin 1/2), 6.69 eV for Ca on N (2−, spin 1/2), 3.58 eV for N on Ca (−, spin 1), 3.63 eV for N on Ga (−, spin 1/2) and 7.25 eV for Ca on N (−). Where a defect costs more at a greater charge, by these energies it never takes that charge with the Fermi level in the gap. For a lower form of Ca on N (3−, spin 1) there is only a rough estimate from PBEsol, by which it would pin the Fermi level later. Around the Ca vacancy (2−), its 6 nearest N (at first 2.42 to 2.60 Å away) move about 0.1 Å outwards, and its 2 nearest Ga (at first 2.92 Å away) move about 0.1 Å inwards.", "HSE06 often falls short in a gap this wide. DD-RSH-CAM, a hybrid whose exact exchange follows the crystal's screening in r²SCAN, puts the band edges 3.5 eV apart, by our DFT code and without spin–orbit coupling. With its edges in place of HSE06's, the same defects would give a p-type limit of 0.67 eV and an n-type limit of 0.79 eV. In our tests on four oxides and nitrides, published n-type limits lay within about 0.2 eV of DD-RSH-CAM's, and three p-type ones between the two hybrids'.", "N on Ca (3+), N on Ca (2+), N on Ga (4+), N on Ga (3+) and Ga on N (5+) are left out, since each doesn't hold that charge here, and takes electrons from the valence band or from distant atoms. N on Ga (6−), N on Ga (5−), Ga on N (4−) and Ga on N (3−) are left out, since each doesn't hold that charge here, and gives electrons to the conduction band or to distant atoms. Whether a defect holds a charge was tested only in PBEsol or r²SCAN, so a state that is left out might be held with the Fermi level between r²SCAN's band edge and HSE06's. The p-type limit lies beyond r²SCAN's own band edge, so such a state could pin the Fermi level sooner. A hole or an electron in a wide orbital that is made of a band's own states is taken to move with that band's edge from r²SCAN to HSE06. The formation energies above include that change, which is 0.49 eV for the Ga vacancy (2−, spin 1/2)."]}, "run_times": {"this_property": ["Our DFT code, r²SCAN single point (18 atoms, 36 k-points): 9 s on 4 vCPUs (AMD EPYC).", "Our DFT code, HSE06 single point (18 atoms, 36 k-points): 60 s on 16 vCPUs (AMD EPYC).", "Our DFT code, r²SCAN single point with band energies (18 atoms, 90 k-points, bands at 4 k-points): 18 s on 4 vCPUs (AMD EPYC).", "Our DFT code, r²SCAN DFPT Γ-point phonons, permittivity and Born charges with their ground state (18 atoms, 72 k-points, further k-points of its own for the field's response): 47 s on 16 vCPUs (AMD EPYC).", "pydefect, finite-size charge corrections, 212 runs: 2 to 4 s each on 4 vCPUs, summing to 8.2 min.", "Our DFT code, r²SCAN DFPT permittivity and Born charges with their ground state (18 atoms, 72 k-points, further k-points of its own for the field's response): 46 s on 16 vCPUs (AMD EPYC).", "Our DFT code, RPA@r²SCAN dielectric matrix at one q-point with its ground state (18 atoms, 2 k-points, 1,024 empty bands, 150 eV screening cutoff): 24 s on 16 vCPUs (AMD EPYC).", "Our DFT code, DD-RSH-CAM single point (18 atoms, 36 k-points): 80 s on 16 vCPUs (AMD EPYC).", "Its runs, timed or not, include those on the perfect crystal, and any on an element, but not those behind its hull of competing phases."]}}